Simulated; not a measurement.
{"formula": "Pt5Se4", "space_group": "P2_1/c", "property": "relaxed structure and formation energy", "method": {"name": "r²SCAN", "program": "our DFT code", "known_error": "On compounds other than oxides and halides in our tests, it missed measured formation enthalpies by 0.06 eV per atom and volumes by 1.6% on average. Its competing phases and elements may have used any of our builds. Put on one zero, their energies agreed within 0.13 meV per atom in nine of ten, but about one magnetic run in fifty ended in another state."}, "notes": ["A learned potential took the relaxation's first steps, and DFT finished it. No distortion of lower symmetry was looked for, except any that an order of spins or orbitals brings, so the crystal may be unstable against one.", "The values with spin–orbit coupling rest on a further run, with no atom moved. All the others leave it out. In our tests on six compounds, our DFT code and VASP differed by 0.01 eV per atom on average in the coupling's effect on the formation energy.", "The hull is built from a list of measured and predicted phases of these elements, in the same method. Most of those were relaxed by a learned potential and then loosely by DFT, which in a few left the potential's cell as it was.", "In our tests the cohesive energies of 22 transition metals missed by 0.4 eV per atom on average, and a compound carries its elements' errors in proportion.", "The states at the Fermi level are averaged over about 0.1 eV.", "A label such as Pt1 counts that element's sites, in the structure's order.", "The formation energy is relative to fcc Pt and trigonal Se.", "Our list of phases has no other structure of this formula, so none was compared."], "values": {"formation_energy_eV_per_atom": -0.375, "energy_above_hull_meV_per_atom": 0, "cohesive_energy_eV_per_atom": 4.65, "band_gap_eV": 0.0, "states_at_fermi_level_per_eV_per_atom": 0.31, "unenhanced_sommerfeld_coefficient_mJ_per_K2_per_mol_of_atoms": 0.74, "density_g_per_cm3": 12.69, "volume_Å3_per_atom": 18.78, "magnetic_order": "none", "formation_energy_with_spin_orbit_eV_per_atom": -0.349, "band_gap_with_spin_orbit_eV": 0.0, "states_at_fermi_level_with_spin_orbit_per_eV_per_atom": 0.31, "dimensions_of_bonding": 3, "is_polar": false, "nearest_neighbours_Å": {"Pt–Se": 2.44}, "neighbours": {"Pt1": "2 Se at 2.44 Å and 4 Pt (2 at 2.68 and 2 at 2.70 Å)", "Pt2": "4 Se (2 at 2.45, 1 at 2.58 and 1 at 2.63 Å) and 2 Pt at 2.66 and 2.70 Å [PtSe₄, with angles of 77 to 163°; 1 more Se at 3.42 Å]", "Pt3": "3 Se (1 at 2.46, 1 at 2.49 and 1 at 2.50 Å) and 3 Pt (1 at 2.66, 1 at 2.68 and 1 at 2.74 Å)", "Se1": "4 Pt at 2.44 to 2.63 Å", "Se2": "4 Pt at 2.45 to 2.58 Å"}, "lowest_mixture_of_other_formulas": [{"formula": "PtSe", "space_group": "P4_2/mmc", "share_of_atoms": 0.889, "formation_energy_eV_per_atom": -0.378, "structure_is_by_analogy": true}, {"formula": "Pt", "share_of_atoms": 0.111}], "energy_above_that_mixture_meV_per_atom": -39}, "measured": ["Measured at an unlisted temperature: a = 6.577 Å, b = 4.610 Å, c = 11.122 Å and β = 101.59° (Matković and Schubert, Journal of the Less Common Metals, 1977; COD 9012387). The relaxed volume is 2.3% larger. In the measured cell, the relaxed fractional coordinates put every atom within 0.06 Å of its measured place.", "Measured: density 12.79 g/cm³ (luberoite, measured specific gravity, synthetic).", "Measured: formation enthalpy -241.67 kJ/mol, or -0.27831 eV/atom.", "Measured: formation enthalpy -0.305 eV/atom (298 K).", "Measured: formation enthalpy -265.4 kJ/mol (298 K).", "Measured: volume 18.35 Å³/atom (diffraction)."], "structure": {"cell": {"a": 6.622, "b": 4.648, "c": 11.21, "beta": 101.6}, "sites": [["Pt", "2a", 0, 0, 0], ["Pt", "4e", 0.2232, 0.1616, 0.673], ["Pt", "4e", 0.3315, 0.6684, 0.0023], ["Se", "4e", 0.0887, 0.135, 0.3622], ["Se", "4e", 0.4861, 0.5399, 0.3559]], "relaxed_in": "r²SCAN", "before_relaxation": {"source": "a measured one from the Crystallography Open Database", "space_group": "P2_1/c", "cell": {"a": 6.577, "b": 4.61, "c": 11.122, "beta": 101.59}, "sites": [["Pt", "2a", 0, 0, 0], ["Pt", "4e", 0.223, 0.163, 0.674], ["Pt", "4e", 0.331, 0.67, 0.003], ["Se", "4e", 0.089, 0.132, 0.364], ["Se", "4e", 0.491, 0.532, 0.359]]}}, "notes_on_the_results": {"notes": ["Through its 2 Se, Pt1 shares corners with 6 Pt (Pt–Se–Pt 101 to 115°). Through its 4 Se, Pt2 shares corners with 12 Pt (Pt–Se–Pt 101 to 122°). Through its 3 Se, Pt3 shares an edge with 1 Pt, and corners with 7 Pt (Pt–Se–Pt 101 to 116°).", "The relaxed crystal is itself among the listed phases, one from the Materials Project, and the Materials Project or the COD lists a sample in its space group.", "No lower state came from starting with parallel spins."]}, "run_times": {"relaxation_and_ground_state": ["Our DFT code, r²SCAN single point, 4 runs (18 atoms): from 33 s (108 k-points, spin-polarised, light settings) to 2.2 min (288 k-points) on 4 vCPUs, summing to 5.3 min.", "Our DFT code, r²SCAN single point (18 atoms, 108 k-points, light settings): 14 s on 16 vCPUs (Intel Xeon Platinum 8259CL).", "Our DFT code, r²SCAN relaxation (18 atoms, 120 k-points, 6 steps): 19 s on 16 vCPUs (AMD EPYC).", "Our DFT code, r²SCAN single point with band energies (18 atoms, 144 k-points, bands at 213 k-points): 2.4 min on 4 vCPUs (Intel Xeon Platinum 8259CL).", "Our DFT code, r²SCAN single point with density of states (18 atoms, 60 k-points, 480-point k-mesh for the density of states): 3 s on one H100 GPU.", "Our DFT code, r²SCAN+SOC single point with density of states (18 atoms, 60 k-points, 480-point k-mesh for the density of states): 5 s on one H100 GPU.", "Together these used 40 vCPU-minutes and 8 s of an H100."]}}